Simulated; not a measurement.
{"reaction": "SnH2(NHMe2) → SnH2 + HNMe2", "what": "Loss of NHMe2 from (dimethylamine)dihydridotin as a neutral molecule, in the gas", "ligands": {"NHMe2": "dimethylamine"}, "about": "Each species is calculated as one uncharged molecule in vacuum, in its lowest form found, whatever its form in a real solid, liquid or vapour. Molecules are chosen to fill series, and some have never been made.", "series": ["Loss of NHMe2 from MH2(NHMe2) as a neutral molecule, in the gas", "Loss of L from SnH2L as a neutral molecule, in the gas"], "method": {"program": "The DFT code, in Gaussian basis sets, with all electrons and scalar relativity (X2C).", "structures": "Shapes, conformers and spins were searched with the learned potential OrbMol-v2. The lowest few of each spin were then relaxed in PBE0-D3(BJ), which also gave the harmonic vibrations. That used x2c-TZVPPall on C and H, and the energies' basis on other atoms.", "energies": "Single points on those structures, each with a search for lower electronic states, in x2c-TZVPPall (quadruple zeta from K on) with added diffuse functions, and with no counterpoise correction. Open shells are unrestricted, and so is a singlet where that lowers it. Each species has the spin that is lowest in ωB97M-V, which is the main method. ωB97M(2) is a double hybrid.", "CCSD(T)": "On restricted Hartree–Fock orbitals, in x2c-TZVPPall, plus MP2's change on going to x2c-QZVPPall with added diffuse functions. Hf to Hg instead have cc-pwCVTZ-PP and cc-pwCVQZ-PP, with core potentials. The valence is correlated, with any shells just under it, and the rest is frozen. It isn't extrapolated to a complete basis.", "thermal_terms": "An ideal gas at 1 bar, of rigid rotors with PBE0-D3(BJ)'s unscaled harmonic vibrations. The entropy of modes under about 100 cm⁻¹ is damped by Grimme's formula. Only one conformer counts, so entropies and free energies of floppy molecules are rough. All the methods share these terms, and the spin–orbit shift.", "charges_and_bond_orders": "Intrinsic charges and spin populations come from the DFT code's own form of intrinsic atomic orbitals, and bond orders are Wiberg–Mayer indices in similar orbitals.", "spin_orbit_coupling": "Its shift is that of self-consistent two-component PBE0, in a triple-zeta basis with spin–orbit core potentials on heavy atoms. A light degenerate radical has its first-order lowering instead, and a free F, Cl or Br atom has its hydride's shift plus that lowering (an atom's from the DFT code's built-in PBE atom)."}, "check_against_measurements": "This reaction counts as unchecked, as the check had too few cases like it. On 25 measured binding enthalpies of neutral ligands (mostly CO on transition metals, and amines and ethers on group 13), ωB97M-V is off by a mean of 13 kJ/mol (12%), and misses the marks that were set beforehand.", "check_of_the_search": "Of 139 random reactions that were searched again, with 2.5 times the effort and other random starts, 0 of 263 species and 2 of 32 saddles came out over 4 kJ/mol lower. The largest fall in a barrier was 41 kJ/mol (13%). The reaction enthalpies moved by a mean of 0.1 kJ/mol (0.04%). That leaves out 1 whose repeat hadn't ended.", "products_less_reactants": {"enthalpy_at_298_K_kJ_per_mol": {"ωB97M-V": 103.2, "PBE0-D3(BJ)": 106.4, "r²SCAN-D4": 111.5, "ωB97M(2)": 107.4, "CCSD(T)": 104.6}, "agreement": "The 5 values agree on its sign. They span 8 kJ/mol, or 8% of ωB97M-V's.", "its_parts_kJ_per_mol": {"ωB97M-V electronic energy": 114.3, "spin–orbit shift": -1.0, "PBE0-D3(BJ) zero-point energy": -13.0, "heating to 298 K": 2.8}, "PBE0-D3(BJ)_entropy_at_298_K_J_per_mol_K": 149, "ωB97M-V_Gibbs_energy_at_1_bar_kJ_per_mol": {"298 K": 59, "500 K": 29, "700 K": -1}, "D3(BJ)_dispersion's_part_of_PBE0's_value_kJ_per_mol": 11.2}, "the_broken_bond_in_PBE0-D3(BJ)": {"ligand": "NHMe2", "distances_Å": {"Sn–N": 2.358}, "bond_order": 0.44, "relaxed_force_constant_N_per_m": 87, "ligand's_intrinsic_charge_e": 0.26, "ligand's_Bader_charge_e": 0.11, "electronic_energy_to_part_the_unrelaxed_fragments_kJ_per_mol": 119, "their_relaxation_afterwards_kJ_per_mol": {"the rest": 0, "the ligand": -2}}, "ceilings_on_the_rate": {"method": "A rough ceiling, as no path was searched: the equilibrium constant, times the rate at which the two products would rejoin if every collision of hard spheres 5 Å across did so, and at most kT/h. A barrier to rejoining, a change of spin or the need to line up makes the real rate lower, perhaps by powers of ten. It's the forward rate alone, in the high-pressure limit, so a small molecule at a reactor's pressure can be far slower, and a surface far faster. The rates aren't checked against measurements, and an error of 10 kJ/mol changes one 8-fold at 300 °C. The methods share their entropies, whose error can be tenfold too, and isn't in the spread.", "200 °C": {"log10_of_the_rate_per_s": {"ωB97M-V": 6.2, "PBE0-D3(BJ)": 5.9, "r²SCAN-D4": 5.3, "ωB97M(2)": 5.8, "CCSD(T)": 6.1}, "spread_across_methods_in_powers_of_ten": 0.9, "in_ωB97M-V": {"set_by": "the products' parting", "ΔH_kJ_per_mol": 102, "log10_of_the_prefactor_of_exp(−ΔH/RT)_per_s": 17.4}}, "300 °C": {"log10_of_the_rate_per_s": {"ωB97M-V": 8.2, "PBE0-D3(BJ)": 7.9, "r²SCAN-D4": 7.4, "ωB97M(2)": 7.8, "CCSD(T)": 8.0}, "spread_across_methods_in_powers_of_ten": 0.8, "in_ωB97M-V": {"set_by": "the products' parting", "ΔH_kJ_per_mol": 100, "log10_of_the_prefactor_of_exp(−ΔH/RT)_per_s": 17.3}}, "400 °C": {"log10_of_the_rate_per_s": {"ωB97M-V": 9.5, "PBE0-D3(BJ)": 9.3, "r²SCAN-D4": 8.9, "ωB97M(2)": 9.2, "CCSD(T)": 9.4}, "spread_across_methods_in_powers_of_ten": 0.6, "in_ωB97M-V": {"set_by": "the products' parting", "ΔH_kJ_per_mol": 99, "log10_of_the_prefactor_of_exp(−ΔH/RT)_per_s": 17.2}}}, "species": [{"species": "SnH2(NHMe2)", "name": "(dimethylamine)dihydridotin", "formula": "C2H9NSn", "spin": "singlet", "starts_relaxed": {"by the learned potential": 40, "by DFT, until clearly higher": 2}, "in_PBE0-D3(BJ)": {"bonds_to_the_centre": [{"ligand": "H", "count": 2, "distances_Å": {"Sn–H": 1.783}, "bond_order": 0.95, "relaxed_force_constant_N_per_m": 163, "ligand's_intrinsic_charge_e": -0.2}, {"ligand": "NHMe2", "count": 1, "distances_Å": {"Sn–N": 2.358}, "bond_order": 0.44, "relaxed_force_constant_N_per_m": 87, "ligand's_intrinsic_charge_e": 0.26}], "angles_degrees": {"H–Sn–H": [92], "H–Sn–N": [84]}, "centre's_charge_e": {"intrinsic": 0.13, "Bader": 0.79}, "dipole_moment_D": 4.58, "highest_filled_level_eV": -5.57, "orbital_gap_eV": 4.76, "zero_point_energy_kJ_per_mol": 281.4, "entropy_at_298_K_J_per_mol_K": 352, "strongest_harmonic_infrared_bands_[cm⁻¹,km/mol]": [[564, 137], [760, 82], [935, 80], [1671, 927], [3033, 96]], "atoms_Å": "Sn 0.000 0.000 0.000; H 0.234 -1.038 1.431; H -0.943 -1.267 -0.829; C 1.970 -1.028 -2.299; N 1.859 -1.174 -0.852; C 3.089 -0.818 -0.152; H 2.808 -1.606 -2.703; H 1.043 -1.357 -2.767; H 2.123 0.025 -2.538; H 1.603 -2.127 -0.625; H 2.961 -0.997 0.915; H 3.288 0.244 -0.303; H 3.945 -1.393 -0.519"}}, {"species": "SnH2", "name": "tin dihydride", "formula": "H2Sn", "spin": "singlet", "spins_tried": ["singlet", "triplet"], "starts_relaxed": {"by the learned potential": 18, "by DFT, until clearly higher": 6}, "in_PBE0-D3(BJ)": {"bonds_to_the_centre": [{"ligand": "H", "count": 2, "distances_Å": {"Sn–H": 1.774}, "bond_order": 0.97, "relaxed_force_constant_N_per_m": 176, "ligand's_intrinsic_charge_e": -0.16}], "angles_degrees": {"H–Sn–H": [91]}, "centre's_charge_e": {"intrinsic": 0.32, "Bader": 0.84}, "dipole_moment_D": 0.67, "highest_filled_level_eV": -6.62, "orbital_gap_eV": 3.63, "zero_point_energy_kJ_per_mol": 25.4, "entropy_at_298_K_J_per_mol_K": 230, "strongest_harmonic_infrared_bands_[cm⁻¹,km/mol]": [[786, 76], [1730, 846]], "atoms_Å": "Sn 0.000 0.000 0.000; H 1.169 0.105 -1.330; H 1.075 -1.102 0.882"}}, {"species": "HNMe2", "name": "dimethylamine", "formula": "C2H7N", "smiles": "CNC", "spin": "singlet"}], "run_times": ["search over shapes, conformers and spins, with the learned potential OrbMol-v2, 3 runs (3 to 13 atoms): 14 to 79 s each on 4 vCPUs (AMD EPYC).", "PBE0-D3(BJ) relaxations and vibrations, in the DFT code, 3 runs (3 to 13 atoms): 17 to 149 s each on 4 vCPUs (AMD EPYC).", "single points in four functionals, with PBE0's charges and bond orders, in the DFT code, 3 runs (3 to 13 atoms): 17 to 107 s each on 4 vCPUs (AMD EPYC).", "PBE0 single points without and with spin–orbit coupling, in the DFT code, 3 runs (3 to 13 atoms): 4 to 9 s each on 4 vCPUs (AMD EPYC).", "CCSD(T) in a triple-zeta basis, and MP2 in a quadruple-zeta one, in the DFT code (13 atoms): 43 s on 16 vCPUs (AMD EPYC).", "CCSD(T) in a triple-zeta basis, and MP2 in a quadruple-zeta one, in the DFT code (3 atoms): 6 s on 4 vCPUs (AMD EPYC).", "CCSD(T) in a triple-zeta basis, and MP2 in a quadruple-zeta one, in the DFT code (10 atoms): 11 s on 8 vCPUs (AMD EPYC).", "PBE0-D3(BJ) single points of the two unrelaxed fragments, in the DFT code (3 atoms): 9 s on 4 vCPUs (AMD EPYC)."]}